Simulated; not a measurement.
{"formula": "Ba3Bi2F", "space_group": "Cmcm", "property": "electric field gradients and quadrupole couplings", "method": {"name": "r²SCAN+rVV10", "program": "dft", "known_error": "In our tests on 74 crystals, 83 quadrupole couplings of various elements lay typically 10% from the measured ones, and within 25% four times in five, though small ones can be far off."}, "notes": ["The gradients are for atoms at rest. Vzz is the tensor's principal value of largest size. A coupling is the size of eQVzz/h, for the isotope's tabulated quadrupole moment Q (Stone, IAEA, INDC(NDS)-0833, 2021, and for Bi arXiv:2503.19488). A site's number counts its element's sites in the structure's order. The gradients are calculated with harder PAW data than usual, which can change the gradients at elements other than Bi by about a tenth.", "Spin–orbit coupling is left out, which can move the gradients at and beside Bi. In our tests it moved some heavy elements' by next to nothing, and Bi's in Bi₂Se₃ by over half."], "caution": "Some of these results are doubtful; see the notes after them.", "structure": {"cell": {"a": 4.648, "b": 24.602, "c": 7.472}, "sites": [["Ba", "4c", 0, 0.2127, 0.25], ["Ba", "8f", 0, 0.4128, 0.0153], ["Bi", "4c", 0, 0.0079, 0.25], ["Bi", "4c", 0, 0.8225, 0.25], ["F", "4c", 0, 0.6548, 0.25]], "relaxed_in": "r²SCAN+rVV10", "starting_structure": "a calculated one from the Alexandria database"}, "values": {"sites": {"Ba1": {"Vzz_1e21_V_per_m2": -8.02, "asymmetry": 0.32, "isotope": "137Ba", "quadrupole_coupling_size_MHz": 45.8, "highest_NQR_line_MHz": 23.3}, "Ba2": {"Vzz_1e21_V_per_m2": 7.91, "asymmetry": 0.59, "isotope": "137Ba", "quadrupole_coupling_size_MHz": 45.1, "highest_NQR_line_MHz": 23.8}, "Bi1": {"Vzz_1e21_V_per_m2": 89.4, "asymmetry": 0.12, "Vzz_axis": "along c (towards a neighbouring Bi)", "isotope": "209Bi", "quadrupole_coupling_size_MHz": 913, "highest_NQR_line_MHz": 152}, "Bi2": {"Vzz_1e21_V_per_m2": -21.4, "asymmetry": 0.86, "Vzz_axis": "along b", "isotope": "209Bi", "quadrupole_coupling_size_MHz": 219, "highest_NQR_line_MHz": 34.2}, "F": {"Vzz_1e21_V_per_m2": -0.48, "asymmetry": 0.73}}}, "ground_state": {"method": "r²SCAN+rVV10", "program": "dft", "energy_above_hull_meV_per_atom": 45, "magnetic_order": "none"}, "notes_on_the_results": {"notes": ["By Löwdin's projections, Bi1's p orbital along the axis of Vzz holds 0.98 electrons, and the two across it 1.34 each on average; Bi2's p orbital along the axis of Vzz holds 1.35 electrons, and the two across it 1.28 each on average. These counts move charge from anions to cations, so they compare only between sites with like neighbours, and to about 0.03 electron. In our tests such counts followed large changes of a gradient, but not always those of about 10%.", "At Ba1, Ba2 and F, a coarser mesh of k-points may change the gradient by up to a quarter, or by 0.04 × 10²¹ V/m² where it is small.", "Where the asymmetry is near 1, Vzz's sign and axis say little."]}, "run_times": {"this_property": ["r²SCAN+rVV10 single point with electric field gradients, 2 runs (12 atoms, 800 eV cutoff): 61 s (288 k-points) and 79 s (450 k-points) on 16 vCPUs (AMD EPYC).", "r²SCAN+rVV10 single point (12 atoms, 288 k-points): 22 s on 16 vCPUs (AMD EPYC).", "Together these used 43 vCPU-minutes."]}}